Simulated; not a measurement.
{"material": "amorphous Si₃₈B₃₂Al₃₀ oxide", "family": "silicate glasses and oxynitrides", "design": {"base": "Si", "second": "Al", "second_percent": 30, "third": "B", "third_percent": 32, "fourth": null, "fourth_percent": 0, "nitrogen": 0}, "nominal_atomic_percent": {"Al": 11.15, "B": 11.9, "O": 62.83, "Si": 14.13}, "method": "One cell of this glass, which learned potentials quenched from the melt and DFT then relaxed. One cell's values scatter about the glass's. Springs kept the hot anions from pairing. So fast a quench leaves more disorder than a real glass has, and the composition may really crystallise or unmix. VASP then calculated the cells in r²SCAN+rVV10 at one k-point, without spin. A cell counts as relaxed if no force is over 0.15 eV/Å. A learned potential proposes how the ions follow a strain or a field, and directions in which it slides are pinned. That can leave one cell's modulus a fifth too high. The moduli are Voigt's averages, an upper bound. Neighbours are counted within 1.32 times the cation's usual distance to its three nearest anions, and their means are over the cations. The mean bond length averages each kind of bond's median. The formation energy is from the elements' crystals and molecules, whose runs had their own cutoff and k-meshes, with no correction. The electrons' responses are plain r²SCAN's. The spectrum is of independent electrons on a finer mesh, with the empty bands raised by HSE06's shift. Tauc's line is fitted where α is 30,000 to 200,000 per cm, and no gap is given where it ends well below the cells' lowest transitions. The index is at 633 nm, from ε∞ in a finite field, with that spectrum's dispersion.", "check_against_measurements": {"summary": "Against measurements on dense films and bulk glasses of oxides and oxynitrides, this method's mean error, and its root-mean-square error in a change, were: density 1% low and 5% (45 cases); Young's modulus 18% low and 21% (29 cases); index 1% high and 3% (34 cases); dielectric constant κ 3% low and 37% (76 cases); Tauc gap 13% low and 23% (31 cases, and 1 with no value). Over amorphous materials of all sorts, they were 1% high and 2% for 50 bond lengths, and 1% high and 13% for 53 coordination numbers. No formation energy or thermal conductivity was compared.", "properties": {"density": {"bar": "met", "least_change_taken_as_resolved": "12%"}, "Young's modulus": {"bar": "missed, with an error in a change of 21% (23% among films), against a bar of 11% and 64% for predicting no change", "least_change_taken_as_resolved": "26%"}, "refractive index": {"bar": "missed, with an error in a change of 4.1% among films, against a bar of 3.5% and 19% for predicting no change", "least_change_taken_as_resolved": "7%"}, "dielectric constant κ": {"bar": "missed, with an error in a change of 37% (45% among films), against a bar of 15% and 90% for predicting no change", "least_change_taken_as_resolved": "57%"}, "Tauc gap": {"bar": "missed, with an error in a change of 23%, against a bar of 9% and 39% for predicting no change", "least_change_taken_as_resolved": "26%"}, "mean bond length": {"bar": "missed, with an error in a change of 2.7% among films, against a bar of 2% and 22% for predicting no change", "least_change_taken_as_resolved": "4%"}, "mean coordination number": {"bar": "missed, with an error in a change of 13% (15% among films), against a bar of 10% and 69% for predicting no change", "least_change_taken_as_resolved": "17%"}}}, "atoms_in_the_cell": {"Al": 11, "B": 13, "O": 64, "Si": 14}, "density_g_per_cm3": 2.319, "youngs_modulus_gpa": 56.779, "mean_coordination": 3.711, "mean_bond_length_angstrom": 1.607, "formation_energy_ev_per_atom": -2.844, "static_dielectric_constant": 4.797, "refractive_index": 1.516, "tauc_gap_ev": 6.957, "bulk_modulus_gpa": 39.864, "shear_modulus_gpa": 22.485, "electronic_dielectric_constant": 2.272, "hse06_gap_between_levels_at_gamma_ev": 6.332, "failures": [], "structure_from_the_learned_potential": {"cubic_cell_side_angstrom": 10.972, "positions_angstrom": {"Al": [[5.617, 7.186, 7.444], [7.844, 6.109, 6.279], [9.982, 8.671, 9.959], [7.784, 5.433, 3.173], [6.102, 5.644, 10.269], [1.724, 7.115, 8.686], [10.677, 6.491, 3.277], [8.77, 6.888, 0.752], [4.604, 8.437, 9.654], [10.122, 2.835, 1.075], [3.65, 2.416, 1.874]], "B": [[10.83, 8.475, 7.227], [10.289, 5.102, 5.829], [9.287, 3.156, 3.825], [3.364, 0.039, 3.136], [5.952, 4.083, 6.545], [10.3, 2.8, 6.008], [0.376, 10.453, 6.118], [9.42, 0.895, 6.774], [8.024, 9.123, 1.562], [3.261, 7.026, 6.081], [0.857, 8.938, 2.148], [6.481, 10.377, 4.98], [8.503, 8.237, 7.711]], "O": [[5.279, 6.838, 9.166], [0.476, 10.225, 1.945], [4.623, 2.925, 3.225], [2.515, 6.753, 4.918], [9.575, 4.359, 9.355], [10.546, 6.056, 4.903], [6.37, 5.369, 6.896], [2.622, 7.075, 7.266], [2.676, 4.12, 4.54], [8.919, 8.704, 0.622], [7.638, 6.705, 4.577], [0.065, 3.95, 5.939], [0.255, 8.144, 8.513], [6.304, 10.927, 3.717], [6.497, 2.956, 7.062], [9.212, 5.213, 6.643], [10.183, 2.003, 7.111], [2.741, 1.107, 2.719], [1.0, 5.599, 9.115], [1.301, 0.394, 5.729], [0.036, 1.474, 0.536], [0.728, 9.159, 6.42], [7.241, 6.605, 0.153], [0.141, 4.45, 0.48], [4.955, 5.0, 0.469], [9.222, 6.081, 2.284], [2.11, 6.075, 0.513], [8.205, 3.988, 3.949], [4.601, 7.214, 6.025], [10.095, 3.104, 2.758], [4.25, 10.366, 2.093], [9.575, 2.368, 4.928], [5.175, 9.039, 8.043], [0.157, 8.085, 2.889], [5.001, 4.035, 5.594], [3.705, 5.788, 2.756], [2.046, 8.521, 1.522], [8.584, 8.781, 8.913], [4.42, 1.524, 0.571], [2.413, 3.525, 1.412], [7.3, 9.286, 5.168], [8.573, 3.235, 0.434], [10.034, 10.756, 6.287], [6.889, 9.877, 1.346], [8.072, 0.803, 6.94], [6.933, 4.381, 9.498], [2.833, 7.917, 9.931], [2.271, 0.031, 0.143], [5.733, 8.453, 3.298], [4.616, 9.935, 10.513], [1.189, 5.469, 2.831], [10.107, 6.768, 10.541], [3.385, 10.455, 4.371], [8.232, 8.552, 2.806], [10.954, 10.019, 10.366], [5.714, 10.802, 5.975], [5.821, 0.713, 8.321], [6.278, 5.92, 2.568], [4.408, 7.444, 0.955], [3.484, 10.789, 7.1], [7.382, 7.547, 7.241], [7.995, 2.109, 9.119], [9.563, 8.148, 6.829], [3.506, 1.871, 5.498]], "Si": [[10.693, 5.296, 9.988], [3.846, 0.057, 0.392], [1.55, 4.805, 1.304], [0.661, 0.01, 0.483], [5.792, 9.906, 2.563], [2.918, 0.396, 5.684], [2.581, 5.558, 3.869], [5.062, 10.56, 7.434], [7.072, 1.686, 7.879], [3.997, 3.169, 4.674], [4.936, 5.985, 1.721], [7.192, 8.174, 4.002], [2.817, 7.508, 0.577], [8.221, 3.531, 9.868]]}}, "structure_relaxed_by_dft": {"cubic_cell_side_angstrom": 10.992, "positions_angstrom": {"Al": [[5.641, 7.2, 7.456], [7.847, 6.124, 6.273], [9.985, 8.678, 9.974], [7.803, 5.431, 3.176], [6.121, 5.679, 10.299], [1.724, 7.114, 8.693], [10.702, 6.488, 3.291], [8.8, 6.904, 0.778], [4.585, 8.459, 9.633], [10.137, 2.853, 1.077], [3.66, 2.415, 1.876]], "B": [[10.855, 8.498, 7.23], [10.341, 5.152, 5.893], [9.37, 3.2, 3.852], [3.351, 0.028, 3.138], [5.949, 4.094, 6.553], [10.384, 2.855, 6.09], [0.386, 10.492, 6.143], [9.454, 0.931, 6.811], [8.002, 9.119, 1.522], [3.275, 7.035, 6.09], [0.851, 8.943, 2.126], [6.472, 10.377, 4.964], [8.52, 8.26, 7.703]], "O": [[5.313, 6.872, 9.189], [0.473, 10.239, 1.943], [4.631, 2.94, 3.221], [2.531, 6.752, 4.923], [9.585, 4.379, 9.383], [10.597, 6.066, 4.922], [6.378, 5.383, 6.897], [2.628, 7.072, 7.277], [2.666, 4.104, 4.548], [8.921, 8.718, 0.594], [7.648, 6.706, 4.573], [0.117, 4.019, 6.08], [0.252, 8.138, 8.518], [6.247, 10.917, 3.702], [6.489, 2.971, 7.081], [9.237, 5.278, 6.677], [10.223, 2.031, 7.17], [2.753, 1.113, 2.726], [1.0, 5.604, 9.14], [1.312, 0.408, 5.738], [10.985, 1.467, 0.532], [0.743, 9.193, 6.441], [7.265, 6.606, 0.193], [0.141, 4.453, 0.483], [4.962, 5.021, 0.461], [9.25, 6.075, 2.297], [2.101, 6.082, 0.533], [8.261, 4.007, 3.971], [4.617, 7.237, 6.042], [10.151, 3.136, 2.759], [4.219, 10.357, 2.078], [9.704, 2.452, 4.968], [5.182, 9.057, 8.041], [0.159, 8.066, 2.853], [5.0, 4.044, 5.597], [3.707, 5.766, 2.769], [2.042, 8.541, 1.489], [8.602, 8.795, 8.912], [4.425, 1.505, 0.586], [2.424, 3.524, 1.405], [7.311, 9.294, 5.13], [8.583, 3.26, 0.447], [10.067, 10.803, 6.338], [6.858, 9.864, 1.327], [8.098, 0.863, 6.938], [6.949, 4.418, 9.519], [2.843, 7.893, 9.941], [2.252, 0.053, 0.145], [5.717, 8.438, 3.292], [4.577, 9.934, 10.523], [1.19, 5.458, 2.844], [10.133, 6.781, 10.58], [3.371, 10.456, 4.371], [8.209, 8.51, 2.758], [10.976, 10.01, 10.387], [5.741, 10.809, 5.982], [5.843, 0.71, 8.326], [6.281, 5.891, 2.589], [4.408, 7.445, 0.993], [3.5, 10.807, 7.1], [7.397, 7.566, 7.234], [7.99, 2.132, 9.146], [9.586, 8.187, 6.82], [3.54, 1.857, 5.489]], "Si": [[10.712, 5.306, 10.018], [3.828, 0.047, 0.39], [1.552, 4.801, 1.315], [0.641, 0.007, 0.479], [5.758, 9.89, 2.541], [2.927, 0.393, 5.684], [2.579, 5.548, 3.882], [5.08, 10.582, 7.434], [7.081, 1.706, 7.892], [4.003, 3.171, 4.674], [4.939, 5.982, 1.738], [7.189, 8.164, 3.981], [2.827, 7.509, 0.578], [8.228, 3.554, 9.895]]}}, "run_times": ["melt and quench on the learned potential PET-MAD-S 1.6 (with VASP's single points, to correct its pressure), 4 runs (97 to 102 atoms): 2,565 to 8,352 s each on 4 vCPUs (AMD EPYC, Intel Xeon).", "r²SCAN+rVV10 relaxation in VASP, 6 runs (97 to 102 atoms): 242 to 401 s each on 16 vCPUs (AMD EPYC).", "r²SCAN response to a field in VASP, 4 runs (97 to 102 atoms): 1,036 to 1,810 s each on 16 vCPUs (AMD EPYC).", "r²SCAN+rVV10 force constants in VASP, 4 runs (97 to 102 atoms): 503 to 713 s each on 16 vCPUs (AMD EPYC).", "r²SCAN+rVV10 elastic constants in VASP, 6 runs (97 to 102 atoms): 629 to 1,206 s each on 16 vCPUs (AMD EPYC, Intel Xeon).", "HSE06 levels in VASP, 4 runs (97 to 102 atoms): 135 to 158 s each on 16 vCPUs (AMD EPYC, Intel Xeon).", "r²SCAN optical spectrum in VASP, 4 runs (97 to 102 atoms): 334 to 415 s each on 16 vCPUs (AMD EPYC, Intel Xeon).", "melt and quench on the learned potential PET-MAD-S 1.6, 2 runs (97 to 102 atoms): 2,773 to 7,782 s each on 4 vCPUs (AMD EPYC, Intel Xeon).", "r²SCAN response to a field in VASP (again, by damped steps, as the Born charges had missed their sum rule) (102 atoms): 1,455 s on 16 vCPUs (Intel Xeon)."]}